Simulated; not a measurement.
{"material": "amorphous SiO₂/largely crystalline HfO₂ with an oxide layer of 75% Al and 25% Li", "family": "dipole layers between amorphous silica and largely crystalline hafnia", "design": {"dopant": "Al", "codopant": "Li", "share": 25}, "added_cations_1e14_per_cm2": {"Al": 5.44, "Li": 1.81}, "method": "Learned potentials made this structure. NEP89 quenched the two films, and PET-MAD relaxed them, and then, with every mass set to 25 u, melted the middle of the stack at 5000 K, held it at 3200 K for 4.5 ps, cooled it to 1400 K in 9 ps and then to 100 K, and relaxed it. r²SCAN at 500 eV (PAW, Γ point, dipole correction) then relaxed it for up to 12 steps, towards 0.12 eV/Å. Atoms tagged 0 stayed where the potentials put them, and those tagged 2 moved as one body. The undoped stacks' and crystalline oxides' values were calculated beforehand in the DFT code, with the same PAW files. A threshold shift is the vacuum step of a blank, which is the same stack with a layer of HfO₂, less this stack's.", "check_against_measurements": "This method missed its check: for six elements, differences between mean shifts were 0.32 V off, where 0.25 was allowed and predicting no change gives 0.44. That supports a large change's direction, and not its size. The other quantities are unchecked. Measured with Al alone, in other stacks: +40 mV for each 10¹⁴/cm² (Suarez-Segovia et al., IEEE Electron Device Letters), and +0.12 V for 0.56 nm of its oxide (Zheng et al., IEEE Transactions on Electron Devices, 2022). No measured shift was compared for Li.", "limits": "There is no silicon channel, gate metal or fixed charge, and the layer was put at the interface by hand. The potentials have no explicit long-range electrostatics. PET-MAD's energies favour large dipoles more than r²SCAN's do, so it probably exaggerates differences between layers. The slab's free faces can set its gap. The melt's height is fixed by an assumed volume for each oxide, which the added thickness mostly repeats.", "note": "This is one small glass. Its step scatters from glass to glass by 0.6 to 1.2 V, depending on the layer, so only the mean of many is a prediction. A state's shares are as the DFT code divides it among the atoms, and another division would give other shares.", "zero_of_the_shifts": "The blank only adds HfO₂ to HfO₂, which should shift nothing, yet its vacuum step lies 0.26 ± 0.05 V from that of the stack with no layer, for an unknown cause. So the zero of these shifts is unsure by about that much, and those from the blank were mostly more negative than the measured ones.", "threshold_shift_of_all_cells_V": {"mean": -0.305, "standard_error": 0.081, "cells": 128, "mean_from_the_stack_with_no_layer": -0.041}, "r2SCAN": {"vacuum_step_hafnia_less_silica_eV": -1.16, "slab_gap_eV": 4.562, "highest_filled_state_shares": {"Si": 0.0, "O": 0.94, "Hf": 0.04, "Li": 0.0, "Al": 0.01}, "lowest_empty_state_shares": {"Si": 0.0, "O": 0.41, "Hf": 0.59, "Li": 0.0, "Al": 0.0}, "threshold_shift_V": 0.308, "largest_force_left_eV_per_angstrom": 0.399, "dopants": {"Al": {"effective_coordination_number": 4.1, "oxygen_bond_angstrom": 1.792, "share_of_its_oxygens_on_Si": 0.47, "share_of_its_oxygens_on_Hf": 0.47}, "Li": {"effective_coordination_number": 2.84, "oxygen_bond_angstrom": 1.953, "share_of_its_oxygens_on_Si": 0.5, "share_of_its_oxygens_on_Hf": 0.5}}, "Si_O_Si_bridges": 42, "oxygens_on_one_Si": 11, "O_O_bonds": 0}, "structure_from_the_learned_potentials": {"cell_angstrom": [10.5, 10.5, 28.0], "elements": "Si O Si O O O O O O Si O O O O Si Si O Si O Si O O O O Si O Si Si O O Si O O Si Si Si O O O Si O Si O O O Si Si Si Si O O O O O O O O O O O Si Si O O Si O O Si O O O O O O O Hf Hf O O Hf O O O Hf O O Hf O Hf O O Hf O Hf O O Hf Hf O O Hf O O Hf O O O O Hf Hf Hf O O O O O Hf O Hf O O O O O O O O Hf Hf O O O Hf Hf Hf O O O O O O Hf Hf O O O O O Li Al O Al O Al O Al O Al Al Li O O", "tags": "000101000011010100011110011110011111011001010010000110010001110111100011112121111121212121212111112212112121222211122122222112111221221212221222111111111111111111", "positions_angstrom": [[9.522, 5.212, 6.366], [1.116, 10.161, 7.576], [8.882, 2.516, 6.359], [3.798, 10.071, 11.805], [2.77, 6.05, 5.534], [8.134, 3.36, 12.32], [8.828, 3.955, 5.582], [6.67, 3.954, 8.932], [2.35, 8.626, 5.652], [1.227, 9.735, 5.987], [0.357, 9.397, 14.408], [7.752, 7.692, 13.14], [7.623, 1.512, 6.092], [4.539, 8.435, 9.887], [9.323, 7.994, 6.306], [3.361, 4.41, 9.114], [2.025, 3.406, 5.271], [4.542, 7.228, 8.817], [2.175, 1.933, 7.322], [2.529, 0.517, 11.404], [8.607, 1.542, 10.394], [0.16, 1.341, 8.987], [0.184, 2.868, 11.538], [5.944, 7.46, 7.998], [6.15, 8.318, 6.618], [1.129, 10.479, 12.09], [10.442, 10.495, 13.234], [9.711, 8.071, 9.373], [2.533, 0.503, 9.748], [8.635, 5.38, 7.734], [1.447, 2.0, 5.864], [6.448, 9.494, 11.52], [6.017, 2.546, 11.014], [7.544, 9.239, 12.715], [9.137, 2.946, 11.125], [1.718, 3.422, 11.501], [1.71, 0.561, 5.144], [4.237, 3.081, 9.272], [4.819, 7.562, 12.281], [3.375, 7.465, 6.102], [9.518, 6.581, 5.524], [6.482, 3.229, 12.465], [7.717, 8.217, 6.198], [4.223, 5.769, 9.476], [3.365, 7.484, 7.727], [2.111, 4.739, 6.247], [0.029, 7.812, 14.882], [8.258, 4.146, 8.709], [6.875, 0.624, 7.258], [3.033, 4.495, 7.543], [9.944, 7.774, 7.812], [6.832, 9.713, 14.137], [1.955, 4.555, 12.568], [5.924, 9.937, 6.71], [8.842, 2.826, 7.957], [0.353, 6.751, 13.693], [4.935, 7.755, 5.647], [0.576, 4.932, 6.746], [10.242, 9.147, 5.617], [9.606, 7.023, 10.472], [9.233, 0.577, 9.234], [5.773, 2.689, 9.415], [5.98, 1.523, 8.251], [9.683, 9.597, 9.795], [4.895, 8.887, 11.412], [9.036, 4.201, 10.093], [8.991, 10.032, 12.579], [1.67, 0.915, 8.474], [10.326, 1.927, 5.987], [8.086, 10.448, 8.103], [2.066, 4.098, 10.035], [3.371, 6.296, 14.167], [5.173, 0.875, 15.719], [1.252, 7.696, 15.981], [1.451, 4.464, 22.852], [1.55, 9.661, 16.842], [8.456, 5.908, 21.322], [8.684, 0.821, 19.082], [8.326, 8.574, 18.926], [10.089, 7.313, 18.717], [0.001, 0.796, 16.917], [2.957, 0.803, 17.117], [6.699, 2.073, 20.846], [10.255, 2.136, 18.621], [1.444, 2.02, 22.789], [6.892, 8.689, 16.723], [3.199, 3.316, 22.428], [1.529, 6.339, 19.067], [6.701, 3.323, 22.432], [8.155, 0.86, 15.707], [4.954, 9.714, 22.848], [3.08, 2.196, 18.685], [10.198, 7.316, 20.831], [3.328, 7.483, 18.78], [6.676, 0.447, 17.822], [1.41, 1.075, 19.254], [8.472, 10.022, 17.422], [4.817, 10.246, 17.304], [6.704, 10.043, 21.035], [8.456, 9.72, 22.846], [6.688, 2.171, 18.774], [3.204, 4.787, 21.036], [3.433, 3.601, 17.062], [6.711, 7.477, 18.592], [10.2, 10.042, 21.025], [4.966, 3.367, 19.11], [3.198, 2.066, 20.84], [10.154, 5.771, 17.361], [4.954, 0.657, 21.326], [10.204, 8.569, 22.414], [1.451, 0.654, 21.313], [10.192, 2.07, 20.834], [3.523, 6.238, 17.038], [2.147, 8.999, 18.555], [8.427, 6.084, 19.178], [8.452, 2.027, 22.798], [4.954, 5.905, 21.325], [6.646, 3.448, 17.157], [3.205, 8.568, 22.418], [6.714, 7.321, 20.84], [3.207, 7.314, 20.836], [3.206, 10.039, 21.028], [4.948, 4.466, 22.856], [10.275, 8.96, 17.605], [5.014, 8.611, 18.668], [1.453, 7.272, 22.784], [4.694, 0.893, 19.112], [1.633, 5.024, 17.168], [8.407, 4.654, 17.543], [8.463, 7.277, 22.797], [6.703, 4.793, 21.042], [10.363, 1.394, 14.04], [8.452, 0.661, 21.32], [1.453, 5.9, 21.318], [5.068, 4.689, 17.656], [4.946, 2.023, 22.802], [8.48, 3.357, 19.027], [4.959, 7.273, 22.795], [8.453, 4.471, 22.853], [10.202, 4.787, 21.032], [4.989, 6.086, 19.2], [6.709, 8.57, 22.424], [10.199, 3.317, 22.424], [1.454, 9.714, 22.839], [5.642, 7.03, 14.888], [6.758, 5.941, 17.244], [2.655, 2.093, 11.799], [9.565, 3.163, 16.659], [3.739, 2.076, 15.712], [6.617, 0.897, 14.773], [1.306, 3.497, 18.461], [9.681, 1.739, 15.606], [8.996, 7.803, 15.43], [5.049, 6.211, 13.329], [3.606, 8.858, 16.239], [3.93, 7.272, 15.545], [1.392, 4.674, 15.335], [7.214, 8.019, 15.003], [1.729, 5.595, 13.899], [9.297, 6.762, 12.317], [6.299, 2.142, 13.623], [5.762, 4.667, 12.808]]}, "structure_after_r2SCAN": {"cell_angstrom": [10.5, 10.5, 28.0], "elements": "Si O Si O O O O O O Si O O O O Si Si O Si O Si O O O O Si O Si Si O O Si O O Si Si Si O O O Si O Si O O O Si Si Si Si O O O O O O O O O O O Si Si O O Si O O Si O O O O O O O Hf Hf O O Hf O O O Hf O O Hf O Hf O O Hf O Hf O O Hf Hf O O Hf O O Hf O O O O Hf Hf Hf O O O O O Hf O Hf O O O O O O O O Hf Hf O O O Hf Hf Hf O O O O O O Hf Hf O O O O O Li Al O Al O Al O Al O Al Al Li O O", "tags": "000101000011010100011110011110011111011001010010000110010001110111100011112121111121212121212111112212112121222211122122222112111221221212221222111111111111111111", "positions_angstrom": [[9.522, 5.212, 6.366], [1.116, 10.161, 7.576], [8.882, 2.516, 6.359], [3.849, 9.999, 11.797], [2.77, 6.05, 5.534], [8.165, 3.215, 12.343], [8.828, 3.955, 5.582], [6.67, 3.954, 8.932], [2.35, 8.626, 5.652], [1.227, 9.735, 5.987], [0.385, 8.851, 13.64], [7.968, 7.494, 13.036], [7.623, 1.512, 6.092], [4.511, 8.407, 9.893], [9.323, 7.994, 6.306], [3.366, 4.395, 9.107], [2.025, 3.406, 5.271], [4.542, 7.228, 8.817], [2.175, 1.933, 7.322], [2.602, 0.431, 11.282], [8.609, 1.515, 10.363], [0.176, 1.316, 9.018], [0.2, 2.816, 11.515], [5.944, 7.46, 7.998], [6.15, 8.318, 6.618], [1.147, 10.366, 11.741], [10.51, 10.226, 12.914], [9.855, 8.042, 9.383], [2.662, 0.474, 9.636], [8.635, 5.38, 7.734], [1.447, 2.0, 5.864], [6.486, 9.277, 11.481], [6.064, 2.396, 11.003], [7.647, 9.038, 12.608], [9.153, 2.893, 11.109], [1.747, 3.325, 11.443], [1.71, 0.561, 5.144], [4.271, 3.095, 9.308], [4.82, 7.415, 12.254], [3.375, 7.465, 6.102], [9.518, 6.581, 5.524], [6.528, 3.006, 12.484], [7.717, 8.217, 6.198], [4.212, 5.765, 9.472], [3.365, 7.484, 7.727], [2.111, 4.739, 6.247], [0.211, 7.673, 14.715], [8.258, 4.146, 8.709], [6.875, 0.624, 7.258], [3.033, 4.495, 7.543], [9.944, 7.774, 7.812], [6.962, 9.43, 14.06], [2.039, 4.45, 12.493], [5.924, 9.937, 6.71], [8.842, 2.826, 7.957], [0.397, 6.292, 13.892], [4.935, 7.755, 5.647], [0.576, 4.932, 6.746], [10.242, 9.147, 5.617], [9.931, 6.991, 10.473], [9.239, 0.542, 9.226], [5.797, 2.667, 9.426], [5.98, 1.523, 8.251], [9.669, 9.558, 9.769], [4.908, 8.77, 11.42], [9.011, 4.181, 10.115], [8.962, 9.979, 12.366], [1.67, 0.915, 8.474], [10.326, 1.927, 5.987], [8.086, 10.448, 8.103], [2.052, 4.02, 9.978], [3.484, 6.007, 14.164], [5.522, 0.32, 15.787], [1.46, 7.857, 15.721], [1.874, 3.633, 22.763], [1.864, 9.161, 17.229], [8.879, 5.078, 21.233], [9.08, 0.091, 19.022], [8.639, 7.818, 18.719], [10.598, 6.724, 18.681], [0.326, 0.155, 16.768], [3.385, 0.098, 17.102], [7.122, 1.242, 20.757], [10.616, 1.368, 18.562], [1.868, 1.189, 22.7], [6.987, 8.14, 16.602], [3.623, 2.485, 22.339], [1.999, 5.364, 19.003], [7.124, 2.492, 22.343], [8.437, 0.463, 15.617], [5.377, 8.883, 22.76], [3.524, 1.451, 18.634], [10.621, 6.485, 20.742], [3.722, 6.74, 18.665], [7.122, -0.223, 17.779], [1.793, 0.124, 19.077], [8.79, 9.272, 17.19], [5.316, 9.527, 17.294], [7.127, 9.212, 20.946], [8.88, 8.89, 22.757], [7.186, 1.486, 18.71], [3.627, 3.956, 20.948], [3.796, 2.854, 17.02], [7.063, 6.714, 18.579], [10.624, 9.211, 20.936], [5.395, 2.586, 18.985], [3.622, 1.235, 20.752], [10.584, 5.265, 17.245], [5.377, -0.174, 21.237], [10.627, 7.738, 22.326], [1.875, -0.177, 21.225], [10.616, 1.239, 20.746], [3.88, 5.46, 16.936], [2.093, 7.847, 18.771], [8.886, 5.36, 19.119], [8.875, 1.197, 22.709], [5.377, 5.074, 21.236], [7.128, 2.788, 17.101], [3.628, 7.737, 22.33], [7.137, 6.49, 20.751], [3.631, 6.483, 20.747], [3.629, 9.208, 20.939], [5.371, 3.635, 22.768], [10.553, 8.461, 17.735], [5.405, 7.873, 18.781], [1.877, 6.442, 22.695], [5.111, 0.098, 19.065], [1.994, 4.186, 17.201], [8.861, 4.042, 17.504], [8.887, 6.446, 22.708], [7.126, 3.962, 20.954], [10.602, 0.978, 13.922], [8.875, -0.17, 21.231], [1.876, 5.069, 21.229], [5.479, 3.935, 17.543], [5.37, 1.192, 22.713], [8.932, 2.662, 18.958], [5.382, 6.442, 22.706], [8.876, 3.64, 22.764], [10.626, 3.956, 20.943], [5.365, 5.277, 19.098], [7.132, 7.74, 22.336], [10.622, 2.486, 22.335], [1.878, 8.883, 22.75], [5.817, 6.684, 14.748], [7.158, 5.279, 17.136], [2.68, 1.994, 11.722], [10.105, 2.595, 16.652], [4.002, 1.353, 15.696], [6.878, 0.606, 14.75], [1.738, 2.634, 18.508], [10.025, 1.204, 15.54], [9.202, 7.883, 15.411], [5.072, 5.99, 13.216], [3.891, 8.023, 16.706], [4.21, 6.676, 15.608], [1.777, 4.164, 15.314], [7.349, 7.728, 14.841], [1.851, 5.25, 13.977], [9.582, 6.561, 12.285], [6.397, 1.902, 13.659], [5.772, 4.428, 12.785]]}, "run_times": ["melt and quench of 2 cells with the learned potential PET-MAD, 64 runs (162 atoms): 2,732 to 5,122 s each on 4 vCPUs (AMD EPYC, Intel Xeon).", "r²SCAN relaxation, 128 runs (162 atoms): 128 to 1,038 s each on 16 vCPUs (AMD EPYC, Intel Xeon).", "HSE06 single point, 4 runs (162 atoms): 562 to 957 s each on 16 vCPUs (AMD EPYC, Intel Xeon)."]}